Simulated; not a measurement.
{"formula": "Tl2Ca2RuO6", "space_group": "C2/m", "property": "magnetic ground state among collinear orders", "method": {"name": "r²SCAN", "program": "dft", "known_error": "On oxides and halides that come out as metals without a U in our tests, it told rightly whether a magnet has a net moment or is an antiferromagnet in 25 of 44, and gave moments to 32 of 38 that have no magnetic order. Its competing phases and elements may have used any of our builds. Put on one zero, their energies agreed within 0.13 meV per atom in nine of ten, but about one magnetic run in fifty ended in another state."}, "notes": ["The moments are spins alone, and a site's is that within a sphere whose radius is about 0.4 of its atom's shortest bond. That holds only a third to three quarters of a 4d or 5d ion's spin.", "A label such as O1 counts that element's sites, in the structure's order.", "The values with spin–orbit coupling rest on a further run, with no atom moved and the spins started along c. All the others leave it out.", "The polarisation is averaged over about 0.1 eV.", "Without a U, r²SCAN can turn an insulating oxide or halide with moments into a metal.", "The magnetic orders were compared without spin–orbit coupling, which is strong on Ru, and can change which is lowest.", "r²SCAN can give a metal moments that are too large, or that the real one lacks, and can choose the wrong order."], "caution": "Some of these results are doubtful; see the notes after them.", "values": {"magnetic_order": "ferromagnetic", "kind_of_order_is_decided_in_this_method": true, "net_moment_μB_per_formula_unit": 2.0, "magnetisation_T": 0.13, "site_moments_μB": {"Ru": 1.22, "O1": 0.04, "O2": 0.07}, "spin_polarisation_at_fermi_level_percent": 99, "whole_band_gap_of_the_insulating_spin_eV": 0.61, "with_spin_orbit": {"sizes_of_spin_moments_μB": {"Ru": 1.21}, "net_spin_moment_μB_per_formula_unit": 1.99}, "without_it_on_the_same_k_points": {"sizes_of_spin_moments_μB": {"Ru": 1.22}, "net_spin_moment_μB_per_formula_unit": 2.0}, "list_of_orders": [{"order": "parallel spins", "energy_meV_per_magnetic_atom": 0}, {"order": "spins opposed in 1/4 of the Ru–Ru pairs at 5.73 Å and none at 6.29 Å", "energy_meV_per_magnetic_atom": 7.4}, {"order": "spins opposed in half of the Ru–Ru pairs at 5.73 Å and none at 6.29 Å", "energy_meV_per_magnetic_atom": 13.8}, {"order": "spins opposed in all of the Ru–Ru pairs at 5.73 Å and none at 6.29 Å", "energy_meV_per_magnetic_atom": 35}]}, "structure": {"cell": {"a": 5.748, "b": 9.906, "c": 6.294, "beta": 103.92}, "sites": [["Tl", "4g", 0, 0.165, 0], ["Ca", "4h", 0, 0.337, 0.5], ["Ru", "2c", 0, 0, 0.5], ["O", "4i", 0.2216, 0, 0.306], ["O", "8j", 0.188, 0.1428, 0.673]], "relaxed_in": "r²SCAN", "starting_structure": "a calculated one from the Alexandria database"}, "ground_state": {"method": "r²SCAN", "program": "dft", "energy_above_hull_meV_per_atom": 105}, "notes_on_the_results": {"notes": ["By their coarse meshes of k-points, the list's energies can be several meV off.", "This is the lowest state found from eight collinear starts. The list's distances and energies, per Ru, are from rougher runs with fewer k-points, on the structure relaxed from parallel spins. With the two compared states relaxed and with the full k-points, the best other state of short period (spins opposed in half of the pairs at 5.73 Å and none at 6.29 Å) lies 12.2 meV per Ru higher. An order that turns over less often, as with two layers up and two down, or unevenly, as with one spin in four, lies closer to parallel spins, at +7.4 meV per Ru with the full k-points, but isn't counted as the best other state. The list leaves out further states, from +85 up.", "It is a half-metal, with its gap in the minority spin."]}}